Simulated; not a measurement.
{"formula": "Cu3Mn3Te2O16", "space_group": "Cm", "property": "electric field gradients and quadrupole couplings", "method": {"name": "r²SCAN+U (U = 3 eV on Cu and 1.7 eV on Mn)", "program": "dft", "known_error": "In our tests on 74 crystals, none a known magnet or with a U, 83 quadrupole couplings lay typically 10% from the measured ones, but small ones can be far off, and in four salts with nearly degenerate d orbitals Fe's Mössbauer splittings were mostly 1.6 to 3 times too large."}, "notes": ["The gradients are for atoms at rest. Vzz is the tensor's principal value of largest size. A coupling is the size of eQVzz/h, for the isotope's tabulated quadrupole moment Q (Stone, IAEA, INDC(NDS)-0833, 2021). A site's number counts its element's sites in the structure's order.", "Spin–orbit coupling is left out, which can move the gradients at and beside Te. In our tests it moved some heavy elements' by next to nothing, and Bi's in Bi₂Se₃ by over half.", "The gradients are those of the magnetic state, whose order, uneven filling of the orbitals or slight distortion can give a site a gradient or an asymmetry that the structure's symmetry forbids. Where it makes a site's atoms differ, the largest is given. An NQR line leaves out the hyperfine field of that order, which would split it.", "The remaining notes are on the crystal's structure and ground state.", "r²SCAN+U can choose the wrong magnetic order, or give one to a crystal that really has none."], "caution": "Some of these results are doubtful; see the notes after them.", "values": {"sites": {"Cu1": {"Vzz_1e21_V_per_m2": 2.31, "asymmetry": 0.21, "Vzz_axis": "towards a neighbouring O", "isotope": "63Cu", "quadrupole_coupling_size_MHz": 12.3, "highest_NQR_line_MHz": 6.18}, "Cu2": {"Vzz_1e21_V_per_m2": -17.2, "asymmetry": 0.72, "Vzz_axis": "at 89° to its shortest bond (to O)", "isotope": "63Cu", "quadrupole_coupling_size_MHz": 91.7, "highest_NQR_line_MHz": 49.7}, "Mn1": {"Vzz_1e21_V_per_m2": -4.15, "asymmetry": 0.22, "isotope": "55Mn", "quadrupole_coupling_size_MHz": 33.1, "highest_NQR_line_MHz": 9.85}, "Mn2": {"Vzz_1e21_V_per_m2": -5.78, "asymmetry": 0.16, "isotope": "55Mn", "quadrupole_coupling_size_MHz": 46.1, "highest_NQR_line_MHz": 13.8}, "Te1": {"Vzz_1e21_V_per_m2": 9.25, "asymmetry": 0.86}, "Te2": {"Vzz_1e21_V_per_m2": 4.46, "asymmetry": 0.51}, "O1": {"Vzz_1e21_V_per_m2": -11.5, "asymmetry": 0.96, "isotope": "17O", "quadrupole_coupling_size_MHz": 7.15, "highest_NQR_line_MHz": 1.9}, "O2": {"Vzz_1e21_V_per_m2": -7.44, "asymmetry": 0.55, "isotope": "17O", "quadrupole_coupling_size_MHz": 4.61, "highest_NQR_line_MHz": 1.31}, "O3": {"Vzz_1e21_V_per_m2": -4.37, "asymmetry": 0.01, "isotope": "17O", "quadrupole_coupling_size_MHz": 2.7, "highest_NQR_line_MHz": 0.811}, "O4": {"Vzz_1e21_V_per_m2": -12.2, "asymmetry": 0.78, "isotope": "17O", "quadrupole_coupling_size_MHz": 7.58, "highest_NQR_line_MHz": 2.08}, "O5": {"Vzz_1e21_V_per_m2": -4.94, "asymmetry": 0.1, "isotope": "17O", "quadrupole_coupling_size_MHz": 3.06, "highest_NQR_line_MHz": 0.915}, "O6": {"Vzz_1e21_V_per_m2": 8.35, "asymmetry": 0.79, "isotope": "17O", "quadrupole_coupling_size_MHz": 5.17, "highest_NQR_line_MHz": 1.42}, "O7": {"Vzz_1e21_V_per_m2": -6.42, "asymmetry": 0.62, "isotope": "17O", "quadrupole_coupling_size_MHz": 3.97, "highest_NQR_line_MHz": 1.12}, "O8": {"Vzz_1e21_V_per_m2": -3.03, "asymmetry": 0.16, "isotope": "17O", "quadrupole_coupling_size_MHz": 1.87, "highest_NQR_line_MHz": 0.559}, "O9": {"Vzz_1e21_V_per_m2": 12.2, "asymmetry": 0.98, "isotope": "17O", "quadrupole_coupling_size_MHz": 7.53, "highest_NQR_line_MHz": 2.0}, "O10": {"Vzz_1e21_V_per_m2": 13.9, "asymmetry": 0.49, "isotope": "17O", "quadrupole_coupling_size_MHz": 8.58, "highest_NQR_line_MHz": 2.47}, "O11": {"Vzz_1e21_V_per_m2": -6.45, "asymmetry": 0.87, "isotope": "17O", "quadrupole_coupling_size_MHz": 3.99, "highest_NQR_line_MHz": 1.08}, "O12": {"Vzz_1e21_V_per_m2": -10.5, "asymmetry": 0.91, "isotope": "17O", "quadrupole_coupling_size_MHz": 6.53, "highest_NQR_line_MHz": 1.75}}}, "structure": {"cell": {"a": 10.295, "b": 5.681, "c": 9.158, "beta": 93.84}, "sites": [["Cu", "2a", 0, 0, 0], ["Cu", "4b", 0.0889, 0.2533, 0.497], ["Mn", "2a", 0.3384, 0, 0.5035], ["Mn", "4b", 0.2541, 0.2512, 0.9978], ["Te", "2a", 0.4958, 0, 0.7731], ["Te", "2a", 0.8474, 0, 0.2775], ["O", "2a", 0.0158, 0, 0.372], ["O", "2a", 0.1772, 0, 0.5854], ["O", "2a", 0.179, 0, 0.0928], ["O", "2a", 0.3366, 0, 0.8945], ["O", "2a", 0.4951, 0, 0.4081], ["O", "2a", 0.6387, 0, 0.6427], ["O", "2a", 0.6958, 0, 0.1223], ["O", "2a", 0.8251, 0, 0.8969], ["O", "4b", 0.0826, 0.2546, 0.8874], ["O", "4b", 0.2709, 0.2552, 0.378], ["O", "4b", 0.4058, 0.2727, 0.1273], ["O", "4b", 0.4056, 0.2196, 0.6433]], "relaxed_in": "r²SCAN+U (U = 3 eV on Cu and 1.7 eV on Mn)", "starting_structure": "a calculated one from the Materials Project"}, "ground_state": {"method": "r²SCAN+U", "program": "dft", "energy_above_hull_meV_per_atom": 116, "magnetic_order": "ferrimagnetic", "kind_of_order_is_decided_in_this_method": false}, "notes_on_the_results": {"notes": ["By Löwdin's projections, Cu1's d orbitals hold 9.11 electrons, and dxy + dx²−y² − (dxz + dyz)/2 − dz² is +0.09, with z along the axis of Vzz; Cu2's d orbitals hold 9.22 electrons, and dxy + dx²−y² − (dxz + dyz)/2 − dz² is −0.63, with z along the axis of Vzz. These counts move charge from anions to cations, so they compare only between sites with like neighbours, and to about 0.03 electron. A positive imbalance makes Vzz more positive, but uneven p orbitals, which aren't counted, often outweigh it.", "At Mn1, Mn2, Te1, Te2, O1, O2, O3, O4, O5, O6, O7, O8, O9, O10, O11 and O12, a coarser mesh of k-points may change the gradient by up to a quarter, or by 0.04 × 10²¹ V/m² where it is small.", "Where the asymmetry is near 1, Vzz's sign and axis say little.", "The remaining notes are on the crystal's structure and ground state.", "The magnetic order is undecided, since the lowest states are too close to rank with confidence.", "Against the structure on which the magnetic orders were first compared, the lowest one's relaxation shifts atoms by up to 0.14 Å.", "The electrons with a U may settle in several states, and this is the lowest that a search found in this cell.", "The crystal comes out as a metal with its U, which suits insulators: a U favours moments, and an order of charges or orbitals that would open a gap can be missed."]}, "run_times": {"this_property": ["r²SCAN+U single point with electric field gradients, 2 runs (24 atoms, spin-polarised): 3.4 min (360 k-points) and 5.1 min (675 k-points) on 16 vCPUs (AMD EPYC).", "r²SCAN+U single point (24 atoms, 384 k-points, spin-polarised): 4.2 min on 16 vCPUs (AMD EPYC).", "Together these used 3.4 vCPU-hours."]}}